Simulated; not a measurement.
{"formula": "Cu3PSe3S", "space_group": "Cm", "property": "lattice thermal conductivity", "of": {"temperature_K": 600}, "method": {"name": "the phonons' Boltzmann equation with three-phonon, four-phonon and isotope scattering, and wave-like tunnelling between branches, on forces from r²SCAN", "program": "The DFT code, phono3py 4.13 and FourPhonon 1.3, with our own scripts for the force constants", "known_error": "In our tests near 300 K, some in PBEsol, crystals that were too anharmonic for this method or had imaginary modes came out at 0.3 to 4 times the measured value."}, "notes": ["Se and S are ordered here on sites with like surroundings, over which a real sample may mix them at random. The conductivity is the ordered model's. Scattering by disorder is left out, so the disordered alloy's may be several times lower, above all where it mixes unlike masses.", "An element's sites are numbered in the order in which the structure lists them.", "Wavevectors q are in the reciprocal axes of the conventional cell. After ≡ comes the shortest equivalent one.", "The remaining notes are on the crystal's structure and ground state.", "r²SCAN puts Cu's and Ag's filled d levels too high, so such a compound's gap is typically 0.6 to 1.1 eV too narrow, and can close."], "caution": "Some of these results are doubtful; see the notes after them.", "values": {"conductivity_W_per_m_K": null}, "structure": {"cell": {"a": 7.631, "b": 7.695, "c": 6.525, "beta": 125.21}, "sites": [["Cu", "2a", 0, 0, 0], ["Cu", "4b", 0.0215, 0.2646, 0.5257], ["P", "2a", 0.5215, 0, 0.0083], ["Se", "2a", 0.1551, 0, 0.7593], ["Se", "4b", 0.1388, 0.2603, 0.2568], ["S", "2a", 0.6315, 0, 0.7748]], "relaxed_in": "r²SCAN", "starting_structure": "a calculated one from the Open Quantum Materials Database"}, "ground_state": {"method": "r²SCAN", "program": "dft", "energy_above_hull_meV_per_atom": 11, "magnetic_order": "none"}, "notes_on_the_results": {"notes": ["The conductivity isn't settled, since in displacements as large as thermal motion's at 600 K the cubic forces are 32.5% of the harmonic ones, and we trust force constants of the lattice at rest only up to 30%. The fitted force constants give no imaginary phonon.", "Its phonons' widths are on average 9.9% of their frequencies, where we trust this perturbation theory only up to 8%. Without four-phonon scattering, whose calculated rates are unsure once they are so high, the mean width would be 6.5%. The solution itself came to 1.40 W/(m K), as a mean over directions. That and the figures below may be far off, and count as no values. In our tests, crystals that were too anharmonic mostly came out at 0.4 to 0.9 times their measured conductivities, but CuI at 4 times. The force constants were fitted to the forces in 178 randomly displaced supercells, with Born charges found by perturbation theory with r²SCAN.", "By direction, the solution came to 1.29 W/(m K) along a, 1.40 along b and 1.48 along c, and its principal values are 1.27, 1.40 and 1.51. The lowest lies 13° from a.", "The heat capacity is 2.08 MJ/(m³ K). In displacements as large as classical thermal motion's, the cubic forces are 32% of the harmonic ones. The strongest bonds set that figure, which says little of a loosely held atom. Over all the modes, most of which carry little heat, the phonons' widths are on average 9.9% of their frequencies, and would be 6.5% without four-phonon scattering. Four-phonon collisions make 20% of the scattering of those that carry the heat.", "Half of the heat is carried by phonons below 30 cm⁻¹, and nine tenths below 60, in a spectrum that reaches 425 and whose widest gap runs from 300 to 350. Half is carried by free paths of over 49 nm, in modes that hold 0.19% of the heat capacity. Half is carried by phonons that are faster than 2.4 km/s, and half by those that live longer than 16 ps. These medians follow whichever modes still carry the heat, so more scattering can raise them.", "By frequency, in steps of 10 cm⁻¹ from zero, the shares of the heat are 3, 23, 26, 22, 11, 6, 2, 1 and 2%, with 5% above 90. By branch, counted from the lowest at each wavevector, the first 6 carry 35, 32, 24, 1, 1 and 3%, and the other 18 together 5%.", "These are the 8 modes with the largest shares of the heat on this mesh of 1,458 wavevectors, each with its number of equivalent wavevectors, its frequency, speed and lifetime, and their joint share: branch 3 at q = (0, 1/9, 0), ×2, 24 cm⁻¹, 4.8 km/s, 36 ps, 3.8%; branch 3 at q = (0, 0, 1/9), ×2, 31 cm⁻¹, 4.4 km/s, 32 ps, 3.6%; branch 1 at q = (1/9, 1/9, 0), ×4, 17 cm⁻¹, 2.7 km/s, 52 ps, 3.5%; branch 2 at q = (0, 1/9, 0), ×2, 14 cm⁻¹, 2.9 km/s, 84 ps, 3.1%; branch 3 at q = (1/9, 0, 0), ×2, 30 cm⁻¹, 4.8 km/s, 23 ps, 3.1%; branch 2 at q = (1/9, 0, −1/9), ×2, 14 cm⁻¹, 2.5 km/s, 87 ps, 3.1%; branch 1 at q = (0, 1/9, 0), ×2, 10 cm⁻¹, 2.0 km/s, 160 ps, 2.8%; branch 2 at q = (1/9, 0, 0), ×2, 14 cm⁻¹, 2.4 km/s, 78 ps, 2.7%. The modes nearest Γ also stand for the longer waves that the mesh misses, so their shares, and those of the lowest frequencies, depend on the mesh. The four-phonon rates are sampled at random, so the lifetime and share of a mode that is scattered mostly that way can be far off.", "It would be 25% higher without four-phonon scattering, the same with one isotope of each element, and the same by relaxation times, which treat every collision as resisting the flow. Tunnelling between modes gives 13% of it, or 0.17 W/(m K), which is left out of the shares of the heat above. Our own correction for the longest sound waves, which phono3py's mesh samples poorly, gives 17% of the conductivity. In grains of 100 nm, whose walls scatter every phonon, it is 0.92 W/(m K), or 66% as much. Of the heat in those grains, tunnelling aside, half is carried below 36 cm⁻¹ and nine tenths below 84, and the lowest three branches carry 84%. With the bulk crystal's tunnelling, the conductivity within such a grain is 0.92 W/(m K) along a, 0.92 along b and 0.97 along c. Tunnelling isn't calculated again for the mean values without four-phonon scattering, with one isotope of each element and in grains, but is held at 0.17 W/(m K).", "By the fitted force constants, the lowest optical mode at Γ is 58 cm⁻¹, with 66% of its kinetic energy on Cu (35% on Cu2 and 31% on Cu1) and 32% on Se (24% on Se2); and the lowest mode of the waves that double the cell, at the zone-boundary point q = (1, 0, 0) ≡ (0, 1, 0), is 47 cm⁻¹, with 60% of its kinetic energy on Cu (60% on Cu2) and 38% on Se (32% on Se2).", "At 600 K its phonons are strongly damped. Heat then also shifts their frequencies, which is left out, and can change the value by a third or more.", "A separate calculation of its harmonic spectrum, by frozen waves, found no imaginary mode at its own wavevectors.", "The remaining notes are on the crystal's structure and ground state.", "The crystal lies 11 meV per atom above another structure of this formula, one from our own calculations in space group Pmn2_1."]}, "run_times": {"this_property": ["Drawing of randomly displaced supercells: 2 s on 4 vCPUs (Intel Xeon).", "r²SCAN single point, 82 runs: from 12 s (40 atoms, 9 k-points) to 32 s (40 atoms, 24 k-points) on 16 vCPUs (AMD EPYC), summing to 24 min.", "r²SCAN single point, 100 runs: from 23 s (24 atoms, 12 k-points) to 50 s (40 atoms, 2×2×2 k-mesh) on 4 vCPUs (AMD EPYC), summing to 60 min.", "r²SCAN DFPT permittivity and Born charges with their ground state (8 atoms, 245 k-points, further k-points of its own for the field's response): 1.8 min on 16 vCPUs (AMD EPYC).", "phono3py and FourPhonon, phonon Boltzmann transport with three-phonon scattering and randomly sampled four-phonon processes, after a fit of force constants to given forces (8 atoms, 1,458 three-phonon q-points): 5.0 min on 16 vCPUs (Intel Xeon).", "Together these used 12 vCPU-hours."]}}